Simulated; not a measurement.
{"formula": "BaCaYSbO6", "space_group": "F-43m", "property": "spin–orbit splittings at the band edges", "method": {"name": "r²SCAN with spin–orbit coupling", "program": "dft", "known_error": "In our tests on 11 semiconductors with no atom heavier than tellurium, r²SCAN's split-off energies were typically 5% under the measured ones (in Carrier and Wei, arXiv:cond-mat/0403409), while its gaps are usually too narrow, and its spin splittings have had only one test against measurement (Sakano et al., arXiv:1205.3005)."}, "notes": ["The bands, and so the gap, were made self-consistent with spin–orbit coupling, with no atom moved.", "The remaining notes are on the crystal's structure and ground state.", "The gap in r²SCAN is typically 20 to 30% too narrow, by our tests."], "structure": {"cell": {"a": 8.337}, "sites": [["Ba", "4a", 0, 0, 0], ["Ca", "4b", 0.5, 0.5, 0.5], ["Y", "4c", 0.25, 0.25, 0.25], ["Sb", "4d", 0.75, 0.75, 0.75], ["O", "24g", 0.5134, 0.25, 0.25]], "relaxed_in": "r²SCAN", "starting_structure": "a calculated one from the Materials Project"}, "values": {"r²SCAN_gap_without_the_coupling_eV": 4.45, "r²SCAN_gap_with_the_coupling_eV": 4.45, "valence_top_at": "Γ", "conduction_bottom_at": "Γ", "valence_split_off_energy_eV": 0.018, "valence_spin_splitting_meV": 0, "conduction_spin_splitting_meV": 0, "conduction_spin_splitting_coefficient_α_eV_Å": "under 0.05"}, "ground_state": {"method": "r²SCAN", "program": "dft", "energy_above_hull_meV_per_atom": 105, "magnetic_order": "none"}, "notes_on_the_results": {"notes": ["Without the coupling, the valence edge at Γ is a threefold level. With it, the edge there is fourfold, counting spins, and a twofold level lies 18 meV lower, which is the split-off energy.", "Without the coupling, the conduction edge isn't a threefold level that lies clear of the other bands, so it gets no split-off energy.", "Spins at the valence edge: the band's two branches lie within 1 meV of each other. At Γ the level is fourfold, or nearly, so no one linear coefficient describes it.", "Spins at the conduction edge: the band's two branches lie within 1 meV of each other. Near Γ they have no splitting that is linear in k, or one with a coefficient under 0.05 eV Å."]}, "run_times": {"this_property": ["r²SCAN+SOC single point with band energies (10 atoms, 4×4×4 k-mesh, with a search for the band edges over many further k-points): 12 s on 16 vCPUs (AMD EPYC)."]}}